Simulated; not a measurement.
{"formula": "Cs8In2O7", "space_group": "P2_1/c", "property": "band gap", "method": {"name": "HSE06, without phonons or spin–orbit coupling, but for the values that name the coupling", "program": "dft", "known_error": "In our tests on 31 oxides and halides of Zn, Cd, Ga, In, Ge, Sn or Sb, HSE06's gap was nearly always narrower than the measured one, by 0.55 eV on average."}, "notes": ["Coordinates of k are in the reciprocal axes of the conventional cell."], "structure": {"cell": {"a": 7.427, "b": 18.673, "c": 7.204, "beta": 118.91}, "sites": [["Cs", "4e", 0.2201, 0.1932, 0.4563], ["Cs", "4e", 0.2334, 0.504, 0.9674], ["Cs", "4e", 0.2436, 0.7085, 0.9635], ["Cs", "4e", 0.36, 0.085, 0.0085], ["In", "4e", 0.1471, 0.5979, 0.5012], ["O", "2a", 0, 0, 0], ["O", "4e", 0.0406, 0.1781, 0.9856], ["O", "4e", 0.1579, 0.6077, 0.2211], ["O", "4e", 0.4325, 0.5986, 0.7678]], "relaxed_in": "r²SCAN+rVV10", "starting_structure": "a calculated one from the Materials Project"}, "values": {"band_gap_eV": 3.39, "gap_type": "indirect", "valence_top_at": "zone-boundary point k = (0, 0.5, 0.5)", "conduction_bottom_at": "Γ", "least_direct_gap_eV": 3.47, "least_direct_gap_at": "Γ", "band_gap_with_spin_orbit_eV": 3.39}, "ground_state": {"method": "r²SCAN+rVV10", "program": "dft", "energy_above_hull_meV_per_atom": 0, "band_gap_eV": 2.51, "magnetic_order": "none"}, "notes_on_the_results": {"notes": ["Spin–orbit coupling doesn't change the gap in r²SCAN on this structure, and so is taken not to change HSE06's."]}, "run_times": {"this_property": ["HSE06 single point with band energies (34 atoms, 10 k-points, bands at 7 k-points): 37 s on 32 vCPUs (AMD EPYC).", "r²SCAN single point (34 atoms, 12 k-points): 23 s on 4 vCPUs (AMD EPYC).", "r²SCAN single point (34 atoms, 42 k-points): 22 s on 16 vCPUs (AMD EPYC).", "r²SCAN single point with band energies, 2 runs (34 atoms, 12 k-points): 16 s (bands at 11 k-points) and 26 s (bands at 43 k-points) on 16 vCPUs (AMD EPYC).", "r²SCAN+SOC single point with band energies (34 atoms, 12 k-points, with a search for the band edges over many further k-points): 40 s on 16 vCPUs (AMD EPYC).", "Together these used 49 vCPU-minutes.", "Of these, the runs added for a study of the band edges with spin–orbit coupling (methods run: r²SCAN, r²SCAN+SOC) used 29 vCPU-minutes.", "A calculation may also rest on runs that weren't added for it."]}}